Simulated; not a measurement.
{"formula": "TiPtAl", "space_group": "P-62m", "property": "plasma frequency and Fermi velocity", "method": {"name": "r²SCAN", "program": "The DFT code and BoltzTraP2 26.3.1", "known_error": "In our tests on 28 metals, its plasma frequencies missed the measured ones by 13% in the median and were mostly too high, most of all in the magnets Fe and FeSn, at 1.7 and 2.6 times the measured."}, "notes": ["BoltzTraP2 interpolated the bands from 294 irreducible k-points. The sums over the Fermi surface are at 300 K, without spin–orbit coupling. The plasma frequency is Drude's, unscreened. All electrons are taken to have one mean free path λ, which isn't calculated. Correlations that make electrons heavier are left out."], "caution": "Some of these results are doubtful; see the notes after them.", "structure": {"cell": {"a": 6.998, "c": 3.37}, "sites": [["Ti", "3f", 0.3942, 0, 0], ["Pt", "1a", 0, 0, 0], ["Pt", "2d", "1/3", "2/3", 0.5], ["Al", "3g", 0.731, 0, 0.5]], "relaxed_in": "r²SCAN", "starting_structure": "a calculated one from the Alexandria database"}, "values": {"plasma_frequency_eV": 2.64, "rms_fermi_velocity_1e5_m_per_s": 3.55, "resistivity_times_mean_free_path_1e-16_ohm_m2": 26.6, "lowest_plasma_frequency_eV": 0.72, "highest_plasma_frequency_eV": 4.46, "resistivity_times_mean_free_path_along_best_axis_1e-16_ohm_m2": 9.37, "resistivity_times_mean_free_path_along_worst_axis_1e-16_ohm_m2": 334}, "ground_state": {"method": "r²SCAN", "program": "dft", "energy_above_hull_meV_per_atom": 21, "magnetic_order": "none"}, "notes_on_the_results": {"notes": ["The plasma frequency is 0.72 eV in the ab plane and 4.46 along c, with a root mean square of 2.64. On their own k-mesh, these sums have 0.34 states per eV and atom at the Fermi level.", "The resistivity times λ is 334 × 10⁻¹⁶ Ω m² in the ab plane and 9.37 along c, with a harmonic mean of 26.6.", "Its free electrons move almost only along one direction. Such a metal often opens a gap by a Peierls distortion, which needs a larger cell or less symmetry than the relaxation allows.", "The remaining notes are on the crystal's structure and ground state.", "The crystal lies 21 meV per atom above another structure of this formula, one built by analogy with a form of HfPtAl, in space group P-62c.", "Another structure of this formula, one from the Materials Project in space group P6_3/mmc, lies 12 meV per atom below the crystal."]}, "run_times": {"this_property": ["r²SCAN single point with band energies, 2 runs (9 atoms, 432 k-points): 11 s (bands at 64 k-points) and 12 s (bands at 140 k-points) on 4 vCPUs (AMD EPYC).", "r²SCAN single point with band energies, 3 runs (9 atoms, 432 k-points): from 10 s (bands at 320 k-points) to 15 s (bands at 294 k-points) on 16 vCPUs, summing to 37 s.", "BoltzTraP2, band interpolation and Boltzmann transport, 3 runs (9 atoms): from 4 s (8 bands, 294 irreducible k-points) to 5 s (7 bands, 140 irreducible k-points) on 4 vCPUs (AMD EPYC), summing to 14 s.", "Together these used 12 vCPU-minutes."]}}